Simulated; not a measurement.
{"series": "CH3CH(CH2)NCHCHNCH(CH3)CH3* → CH3CH(CH3)NCHCHNC(CH2)CH3* + H*, on the clean faces of conductors", "what_changes": "the face", "about": "These values are gathered from the members' own records, and the series may have further members that aren't given here. A pair of members is compared in the methods that have both. The methods disagree on it if two put it in opposite orders, each by more than any stated margin, and it's otherwise too close to tell if one is within that margin. Signs are counted likewise. A percentage is null where the mean size is within the margin. Agreement between methods doesn't show that they're right.", "quantities": [{"quantity": "the reaction's energy, in eV", "methods_and_checks": ["Plane-wave PAW DFT. rev-vdW-DF2 made the structures and vibrations, from starts that learned potentials proposed, and r²SCAN+rVV10, optB88-vdW and RPBE are single points on those structures. optB88-vdW is close kin to rev-vdW-DF2, so their agreement shows little, and RPBE has no dispersion, so it binds large fragments too weakly. A star marks what is adsorbed. Each fragment is alone in its cell on a clean face, where a film that grows is crowded and rough. Energies are electronic, with no zero-point energy unless they say so. Against 9 binding energies of H, O and small molecules on Ru, Rh and Ir, derived from measurements, the mean absolute error was 0.33 eV (29% of the mean size) in rev-vdW-DF2, 0.49 (43%) in r²SCAN+rVV10, 0.33 (29%) in optB88-vdW and 0.29 (25%) in RPBE. In rev-vdW-DF2, all of them were too strong. RPBE's error is mostly that of NH₃ and two alkanes, which it binds too weakly or not at all. In rev-vdW-DF2, 7 differences between them of over 0.2 eV (0.61 on average) were 25% off, and 100% had the right sign. So rev-vdW-DF2 missed our pass mark (0.2 eV and 25%, with differences under 50% off and 85% right in sign). Trends between faces are barely tested. No measured case had a halogen, a precursor or a large ligand, or was on Mo or a compound."], "members": [{"member": "NiAl(100)", "rev-vdW-DF2": 0.02, "r²SCAN+rVV10": 0.08, "optB88-vdW": -0.05, "RPBE": 0.21}, {"member": "δ-Ni₂Si(100)", "rev-vdW-DF2": -0.37, "r²SCAN+rVV10": -0.46, "optB88-vdW": -0.23, "RPBE": 0.0}], "agreement": {"margin": 0.05, "all methods but RPBE": {"on_each_member's_sign": {"agree": 1, "disagree": 0, "too_close_to_tell": 1}, "on_each_pair's_order": {"agree": 1, "disagree": 0}}, "all methods": {"on_each_member's_sign": {"agree": 0, "disagree": 0, "too_close_to_tell": 2}, "on_each_pair's_order": {"agree": 1, "disagree": 0}}, "r²SCAN+rVV10 against rev-vdW-DF2": {"on_each_member's_sign": {"agree": 1, "disagree": 0, "too_close_to_tell": 1}, "on_each_pair's_order": {"agree": 1, "disagree": 0}, "mean_difference": -0.015, "mean_absolute_difference_as_percent_of_the_mean_size": 38.5, "mean_absolute_difference_in_changes_between_members_as_percent_of_their_mean_size": 38.5}, "optB88-vdW against rev-vdW-DF2": {"on_each_member's_sign": {"agree": 1, "disagree": 0, "too_close_to_tell": 1}, "on_each_pair's_order": {"agree": 1, "disagree": 0}, "mean_difference": 0.035, "mean_absolute_difference_as_percent_of_the_mean_size": 53.8, "mean_absolute_difference_in_changes_between_members_as_percent_of_their_mean_size": 53.8}, "RPBE against rev-vdW-DF2": {"on_each_member's_sign": {"agree": 0, "disagree": 0, "too_close_to_tell": 2}, "on_each_pair's_order": {"agree": 1, "disagree": 0}, "mean_difference": 0.28, "mean_absolute_difference_as_percent_of_the_mean_size": 143.6, "mean_absolute_difference_in_changes_between_members_as_percent_of_their_mean_size": 46.2}}}, {"quantity": "the barrier, as the rise from the reactants to the highest of them, the top and the products, in eV", "methods_and_checks": ["Plane-wave PAW DFT. rev-vdW-DF2 made the structures and vibrations, from starts that learned potentials proposed, and r²SCAN+rVV10, optB88-vdW and RPBE are single points on those structures. optB88-vdW is close kin to rev-vdW-DF2, so their agreement shows little, and RPBE has no dispersion, so it binds large fragments too weakly. A star marks what is adsorbed. Each fragment is alone in its cell on a clean face, where a film that grows is crowded and rough. Energies are electronic, with no zero-point energy unless they say so. Against 15 barriers of small molecules on Ru, Rh, Ir and NiAl, derived from measurements (three are those of functionals that match molecular beams, one of them RPBE), the mean absolute error was 0.41 eV (46% of the mean size) in rev-vdW-DF2, 0.50 (55%) in r²SCAN+rVV10, 0.35 (39%) in optB88-vdW and 0.16 (18%) in RPBE. On average rev-vdW-DF2 put the 7 from the gas 0.56 eV (77%) too low, the 5 splittings on the surface 0.29 eV (31%) too low and the 3 recombinations 0.28 eV (22%) too high. In rev-vdW-DF2, 29 differences between them of over 0.2 eV (0.87 on average) were 58% off, and 86% had the right sign. So rev-vdW-DF2 missed our pass mark (0.2 eV and 25%, with differences under 50% off and 85% right in sign). RPBE met it. Trends between faces are barely tested. No measured case had a halogen, a precursor or a large ligand, or was on Mo or a silicide."], "members": [{"member": "NiAl(100)", "rev-vdW-DF2": 0.76, "r²SCAN+rVV10": 0.85, "optB88-vdW": 0.77, "RPBE": 0.89}, {"member": "δ-Ni₂Si(100)", "rev-vdW-DF2": 0.68, "r²SCAN+rVV10": 0.56, "optB88-vdW": 0.88, "RPBE": 1.08}], "agreement": {"margin": 0.05, "all methods but RPBE": {"on_each_member's_sign": {"agree": 2, "disagree": 0}, "on_each_pair's_order": {"agree": 0, "disagree": 1}}, "all methods": {"on_each_member's_sign": {"agree": 2, "disagree": 0}, "on_each_pair's_order": {"agree": 0, "disagree": 1}}, "r²SCAN+rVV10 against rev-vdW-DF2": {"on_each_member's_sign": {"agree": 2, "disagree": 0}, "on_each_pair's_order": {"agree": 1, "disagree": 0}, "mean_difference": -0.015, "mean_absolute_difference_as_percent_of_the_mean_size": 14.6, "mean_absolute_difference_in_changes_between_members_as_percent_of_their_mean_size": 262.5}, "optB88-vdW against rev-vdW-DF2": {"on_each_member's_sign": {"agree": 2, "disagree": 0}, "on_each_pair's_order": {"agree": 0, "disagree": 1}, "mean_difference": 0.105, "mean_absolute_difference_as_percent_of_the_mean_size": 14.6, "mean_absolute_difference_in_changes_between_members_as_percent_of_their_mean_size": 237.5}, "RPBE against rev-vdW-DF2": {"on_each_member's_sign": {"agree": 2, "disagree": 0}, "on_each_pair's_order": {"agree": 0, "disagree": 1}, "mean_difference": 0.265, "mean_absolute_difference_as_percent_of_the_mean_size": 36.8, "mean_absolute_difference_in_changes_between_members_as_percent_of_their_mean_size": 337.5}}}]}